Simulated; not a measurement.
{"formula": "LaAlO3", "space_group": "Cmcm", "property": "point defect", "of": {"defect": "F on O's site", "site": ["O", "8f", 0, 0.3118, 0.0911]}, "method": {"name": "r²SCAN supercell at one k-point, searched from several starting structures in PBEsol, corrected for its size, and set against HSE06's band edges", "program": "VASP 6.6.1, with our DFT code for the band edges and the permittivity, and pydefect 0.10.1 for the correction"}, "notes": ["The remaining notes are on the crystal's structure and ground state.", "The gap in r²SCAN is typically 20 to 30% too narrow, by our tests."], "caution": "Some of these results are doubtful; see the notes after them.", "structure": {"cell": {"a": 12.304, "b": 7.095, "c": 10.177}, "sites": [["La", "4a", 0, 0, 0], ["La", "8e", 0.3292, 0, 0], ["Al", "4c", 0, 0.406, 0.25], ["Al", "8g", 0.1289, 0.7944, 0.25], ["O", "4c", 0, 0.9042, 0.25], ["O", "8f", 0, 0.3118, 0.0911], ["O", "8g", 0.1191, 0.5458, 0.25], ["O", "16h", 0.1773, 0.1565, 0.5936]], "relaxed_in": "r²SCAN", "starting_structure": "a calculated one from the Alexandria database"}, "values": {"host_band_gap_eV": 6.08, "stable_charges": [1, -1], "further_charges_may_be_stable": true, "transition_levels": [{"charges": "+1/-1", "above_valence_band_eV": 5.23, "below_conduction_band_eV": 0.85}], "formation_energy_with_fermi_level_at_valence_band_top_eV": {"+1": -3.84, "-1": 6.62}, "formation_energy_with_fermi_level_in_mid_gap_eV": -0.8, "growth_for_these_energies": {"favours_the_defect": "most", "chemical_potentials_from_elements_at_0_K_eV": {"F": -5.62, "O": -5.41}, "in_equilibrium_with": ["solid Al₂O₃ from the Materials Project", "solid LaAl₃ from the Materials Project", "solid LaOF from the Materials Project"]}}, "ground_state": {"method": "r²SCAN", "program": "our DFT code", "energy_above_hull_meV_per_atom": 50, "magnetic_order": "none"}, "notes_on_the_results": {"notes": ["Charges from +1 to −3 were calculated, in a supercell of 90 atoms whose images lie 10.2 Å apart. There, at one mean-value k-point, away from Γ, VASP relaxed 19 defect structures with PBEsol, and then, with r²SCAN, the best at each charge that the defect held. A relaxation stops, often at its first step in the second functional, once it is predicted to gain under 4 meV more in the first or 8 meV in the second, and that gain is counted. One that runs out of steps may have up to 50 meV left. The size correction (after Kumagai and Oba) uses a static permittivity of 10.8 to 15.0 by axis. Of three sites it is on the one that is lowest at a charge of +1, by 0.67 and 0.68 eV in PBEsol. Its other charges were started only there, and on another site its levels may differ. Of the four sites that O has, only three were calculated.", "Aligned by the mean electrostatic potential, HSE06's valence-band top lies 0.75 eV below r²SCAN's, and its conduction-band bottom 0.31 eV above r²SCAN's, whose gap is 5.02 eV with the supercell's settings. Unless it is said below, a deep level stays put while those edges move, so its depth changes by that edge's shift.", "The level (+1/−1) takes more than one electron at once (negative U), and there the charge 0 lies 0.16 eV higher with its electron self-trapped (and its self-interaction taken out).", "At a charge of +1, it has 1 Al at 1.76 Å and 1 La at 2.52 Å, where O had 1 Al at 1.75 Å and 1 La at 2.40 Å. At a charge of −1, it has 3 La at 2.45 Å, 6 O at 2.62 to 2.74 Å and 3 Al at 2.72 to 2.76 Å, where O had 1 Al at 1.75 Å and 1 La at 2.40 Å (of which 1 Al is now 3.12 Å away), and lies 1.4 Å off the site. At a charge of −2, with one unpaired electron and 34% of the atoms' spin on one La, it has 3 La at 2.44 Å, 6 O at 2.61 to 2.75 Å and 3 Al at 2.70 to 2.76 Å, where O had 1 Al at 1.75 Å and 1 La at 2.40 Å (of which 1 Al is now 3.11 Å away), and lies 1.5 Å off the site.", "The following capture's numbers are only for information, and aren't settled, since one of its two states is never stable. At a charge of 0 the defect can capture a hole from the valence-band top, which frees 5.39 eV. The atoms then move, by 2.9 amu^½ Å in mass-weighted distance, and give 1.07 eV to phonons, so the emission peaks at 4.31 eV. Of that relaxation, 0.38 eV is the correction for the cell's size, mostly for the ions' polarisation beyond it. The motion and its forces are only those within the cell. By the forces that set off that motion, the phonons' mean energy is 54 meV, and so the Huang–Rhys factor is 20. That makes the band 0.57 eV wide at half its height in the cold, and 0.64 eV at 300 K. The two states' parabolas cross 4.3 eV up, which is the classical barrier to capture without light. Any error in HSE06's gap passes into these energies. This capture is at the level (+1/0), 5.39 eV above the valence-band top and 0.70 eV below the conduction-band bottom. That isn't among the levels above, since the state at a charge of 0 misses being stable by 0.16 eV where it comes nearest. In that state the electron traps itself. 27% of its orbital is on one La, with 52% in all on two more La nearby. The first La's 7 bonds to O, of 2.29 to 2.63 Å, change by between −0.01 and +0.09 Å, and its bond to F, of 2.88 Å, lengthens by 0.18 Å.", "Much of the conduction-band bottom lies on La, whose 4f levels r²SCAN misplaces, so the defect's levels are less sure than usual. Not every starting structure settled in the search for a distortion that traps an electron at a charge of +1, so a lower state at a charge of 0 may have been missed.", "At a charge of −2 the electron settles on La, whose empty 4f levels r²SCAN puts too low, so that charge's energy and levels aren't settled. Whether a charge more negative than −1 is stable isn't known, since that turns on an energy that this method can't give.", "These numbers aren't settled, and are only for information. With the Fermi level at the valence-band top, the formation energy came out at 12.66 eV at a charge of −2 and 19.71 eV at −3. Counted from the valence-band top, the runs put the level (−1/−2) at 6.04 eV.", "With the Fermi level at the valence-band top, the formation energy is 1.55 eV at a charge of 0. By these runs that charge is never stable.", "F₂ and O₂ are taken as no richer than at 1000 K and 1 bar, and all else is at 0 K. With the Fermi level less than 3.84 eV above the valence-band top its energy is below zero, so it would form until it had pushed the Fermi level back.", "Only the nearest neighbours are listed, so longer bonds may be left out. HSE06 often makes so wide a gap too narrow, by a few tenths of an eV or, in the widest, by over 2 eV, so levels may lie further from one edge or both than is given, and one just inside the true gap may be missed. The edges' error also passes into the formation energies of charged states, and of those with a shallow or localised carrier.", "The remaining notes are on the crystal's structure and ground state.", "The crystal lies 50 meV per atom above another structure of this formula, a measured one (COD 1521190) in space group R-3c."], "on_the_method": {"known_error": "Twenty donors' levels were 0.15 eV from measured ones on average, but the seven deeper than 0.1 eV were 0.4 off and the worst 1.4; formation energies were 0.5 eV off for Schottky and Frenkel pairs, nearly all in halides, and a like calculation of neutral oxygen vacancies was 0.8 eV off."}}, "run_times": {"this_property": ["Our DFT code, r²SCAN single point (30 atoms, 24 k-points): 14 s on 4 vCPUs (AMD EPYC).", "Our DFT code, HSE06 single point with band energies (30 atoms, 18 k-points, bands at 1 k-point): 3.4 min on 16 vCPUs (AMD EPYC).", "Our DFT code, r²SCAN single point with band energies (30 atoms, 48 k-points, bands at 4 k-points): 19 s on 4 vCPUs (AMD EPYC).", "Our DFT code, r²SCAN DFPT Γ-point phonons, permittivity and Born charges with their ground state (30 atoms, 24 k-points, further k-points of its own for the field's response): 66 s on 16 vCPUs (AMD EPYC).", "pydefect, finite-size charge corrections, 26 runs: 2 to 5 s each on 4 vCPUs (AMD EPYC), summing to 68 s.", "Its runs, timed or not, include those on the perfect crystal, and any on an element, but not those behind its hull of competing phases."]}}